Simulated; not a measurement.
{"formula": "BaZnF4", "space_group": "I4_1/a", "property": "spin–orbit splittings at the band edges", "method": {"name": "r²SCAN with spin–orbit coupling", "program": "dft", "known_error": "In our tests on 11 semiconductors with no atom heavier than tellurium, r²SCAN's split-off energies were typically 5% under the measured ones (in Carrier and Wei, arXiv:cond-mat/0403409), while its gaps are usually too narrow, and its spin splittings have had only one test against measurement (Sakano et al., arXiv:1205.3005)."}, "notes": ["The bands, and so the gap, were made self-consistent with spin–orbit coupling, with no atom moved.", "The crystal has an inversion, which with time reversal keeps every level twofold, so no band's spins are split.", "The remaining notes are on the crystal's structure and ground state.", "The gap of a halide in r²SCAN is typically 25 to 35% too narrow, by our tests."], "caution": "The crystal's structure or ground state is in some doubt; see the notes after the results.", "structure": {"origin_choice": 2, "cell": {"a": 5.644, "c": 12.528}, "sites": [["Ba", "4a", 0, 0.25, 0.125], ["Zn", "4b", 0, 0.25, 0.625], ["F", "16f", 0.1439, -0.0006, 0.2945]], "relaxed_in": "r²SCAN", "starting_structure": "a calculated one from the Alexandria database"}, "values": {"r²SCAN_gap_without_the_coupling_eV": 5.88, "r²SCAN_gap_with_the_coupling_eV": 5.88, "valence_top_at": "Γ", "conduction_bottom_at": "Γ", "valence_spin_splitting_meV": 0, "valence_spin_splitting_coefficient_α_eV_Å": 0, "conduction_spin_splitting_meV": 0, "conduction_spin_splitting_coefficient_α_eV_Å": 0}, "ground_state": {"method": "r²SCAN", "program": "dft", "energy_above_hull_meV_per_atom": 47, "magnetic_order": "none"}, "notes_on_the_results": {"notes": ["Without the coupling, neither edge is a threefold level that lies clear of the other bands, so no split-off energy is given.", "The remaining notes are on the crystal's structure and ground state.", "Another structure of this formula, a measured one (COD 2104455) in space group Cmc2_1, lies 45 meV per atom below the crystal."]}, "run_times": {"this_property": ["r²SCAN+SOC single point with band energies (12 atoms, 4×4×4 k-mesh, with a search for the band edges over many further k-points): 10 s on 16 vCPUs (AMD EPYC)."]}}